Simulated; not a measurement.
{"formula": "Y7Rh3", "space_group": "P6_3mc", "property": "dilute substitutional solute", "of": {"solute": "Cu"}, "method": {"name": "r²SCAN supercell, relaxed in a fixed cell and corrected for its strain", "program": "dft", "known_error": "In pure non-magnetic metals, plain r²SCAN missed 22 measured heats of solution by 0.13 eV on average and up to 0.5, 32 changes of volume by 0.6 Å³ and up to 3.8, with transition metals' the worst, and 18 bindings with a vacancy by 0.07 eV and up to 0.2, and all three heats at saturation were 0.3 to 0.7 eV too high; no compound was checked; no magnet was checked in this functional."}, "notes": ["One atom of Cu took the place of one of Rh or Y in a ferromagnetic supercell of 60 atoms that repeats every 9.8 Å, and the atoms were relaxed in the fixed cell. Each of four unlike sites was calculated.", "An element's sites are numbered in the order in which the structure lists them.", "The remaining notes are on the crystal's structure and ground state.", "A real form can lie above another if it is made at high pressure or temperature. DFT can also misrank two forms, as r²SCAN puts rutile above anatase, and hcp Co above bcc."], "caution": "The crystal's structure or ground state is in some doubt; see the notes after the results.", "structure": {"cell": {"a": 9.823, "c": 6.229}, "sites": [["Y", "2b", "1/3", "2/3", 0], ["Y", "6c", 0.1246, 0.8754, 0.2037], ["Y", "6c", 0.4582, 0.5418, 0.5208], ["Rh", "6c", 0.1892, 0.8108, 0.7798]], "relaxed_in": "r²SCAN", "starting_structure": "a calculated one from the Materials Project"}, "values": {"replaces": "Rh", "heat_of_solution_from_its_element_eV": -0.07, "chemical_potential_of_the_replaced_atom_for_that_heat_from_its_element_eV": -1.79, "heat_of_solution_at_saturation_eV": 0.31, "change_of_volume_Å3_per_solute_atom": 1.7}, "ground_state": {"method": "r²SCAN", "program": "dft", "energy_above_hull_meV_per_atom": 6, "magnetic_order": "ferromagnetic"}, "notes_on_the_results": {"notes": ["Its heat of solution on Rh is −0.07 eV, counted from fcc Cu (space group Fm-3m), so dissolving it gives off heat. That is for the growth of the host that favours the solute most, with a chemical potential, counted from the element at 0 K, of −1.79 eV for Rh, in equilibrium with solid Y₅Rh₂ (structure by analogy) and solid Y₅Rh₃ (structure by analogy). The heat would be 0.78 eV on Y3, 1.05 eV on Y1 and 1.68 eV on Y2, in the growth that favours each. At saturation the heat on Rh is 0.31 eV, with chemical potentials, counted from the elements at 0 K, of −0.38 eV for Cu and −1.79 eV for Rh, in equilibrium with solid Y₅Rh₂ (structure by analogy), solid Y₅Rh₃ (structure by analogy) and solid YCu from the Materials Project. That heat depends on how stable solid Y₅Rh₂ and solid Y₅Rh₃ really are, for which only a predicted structure was used. The higher the heat at saturation, the less dissolves.", "With the Cu on Rh, relaxing moves the nearest atoms: 6 Y by 0.04 Å outwards on average. The Cu ends 0.02 Å off the site, and as nearest neighbours has 6 Y at 2.85 to 2.92 Å. By the cell's stress and the host's bulk modulus, each atom of Cu would swell the crystal by 1.7 Å³, or 6% of a mean atom's volume. The Cu has next to no moment. It changes the crystal's net moment by +1.08 μB.", "On Y3 the Cu would change the volume by −17.8 Å³, ends 0.70 Å off the site, and has 2 Rh at 2.63 Å and 2 Y at 3.12 Å. On Y1 it would change the volume by −26.1 Å³, ends 0.96 Å off the site, and has 3 Rh at 2.70 Å and 3 Y at 3.07 Å. On Y2 it would change the volume by −16.9 Å³, ends 0.53 Å off the site, and has 3 Rh at 2.61 to 2.80 Å.", "No site between the atoms was calculated. Each cell was relaxed again after the Cu had been pushed 0.3 Å off its place, so that no symmetry could hold it. That gained no more than 0.02 eV. A lower form may still have been missed. Zero-point motion and the entropy of vibrations are left out.", "The remaining notes are on the crystal's structure and ground state.", "The crystal lies 6 meV per atom above another structure of this formula, one built by analogy with a form of Pr₇Ru₃, in space group Pnma.", "DFT often gives a metal weak moments that the real one lacks, so this one's may not be real."]}, "run_times": {"this_property": ["Choice of a supercell: 3 s on 16 vCPUs (AMD EPYC).", "r²SCAN single point, 15 runs (spin-polarised): from 92 s (20 atoms, 324 k-points) to 16 min (60 atoms, 108 k-points) on 16 vCPUs (AMD EPYC), summing to 87 min.", "r²SCAN relaxation in a fixed cell, 12 runs (60 atoms, 18 k-points, spin-polarised): from 3.9 min (5 steps) to 9.8 min (7 steps) on 16 vCPUs (AMD EPYC), summing to 75 min.", "Together these used 43 vCPU-hours.", "Its runs, timed or not, include those on the perfect crystal, but not any shared ones behind its elements' energies and its competing phases."]}}